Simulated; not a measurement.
{"material": "amorphous GaScO₃ on 4H-SiC", "family": "amorphous insulators on GaN and silicon carbide", "design": {"channel": "4H-SiC", "host": "Ga", "guest": "Sc", "share": 0.5, "nitrogen": 0}, "what": "one periodic stack of amorphous GaScO₃ and 4H-SiC(0001), with two interfaces", "formula": "Ga21Sc21C120H24O75Si120", "method": "Quenched from the melt with the learned potential PET-MAD, and partly relaxed in r²SCAN with the channel's inner planes held. The barriers use this stack's line-up, HSE06 edges for the channel, and dielectric-dependent PBE0 edges for the vibrating glass. The channel is two mirrored halves, whose backs are capped with hydrogen and face each other across a gap.", "check_against_measurements": {"summary": "Barriers for holes were compared with 18 photoemission values from three groups, mostly of simple oxides on GaN. A change of insulator within one group's values was 0.63 eV off, against 1.03 eV for predicting no change, but among the metal oxides alone it was hardly better than predicting no change. Barriers for electrons failed the same check (1.6 eV off, no better than no change), and oxynitrides, the interface's own dipole and the other properties are unchecked.", "properties": {"barrier for holes": {"bar": "missed, with an error in a change of 0.63 eV, where 0.5 was allowed and predicting no change gives 1.03", "least_change_taken_as_resolved": "0.65 eV"}}, "failed": {"barrier for electrons": "an error in a change of 1.63 eV, against a bar of 0.50 and 1.60 for predicting no change"}}, "known_limit": "Against 12 measured cases on GaN and SiC, ten of this method's conduction edges were within about 0.8 eV, as often high as low. MgO's was about 3 eV too low, and that of an oxide of Al and Ti 1.5 eV too high. So a change in the barrier for electrons between insulators was no better than predicting none.", "caveats": ["By our own rule, a cell is partly crystallised if its cations' strongest Bragg peak is over half a perfect crystal's. Glassy ones have 0.15 to 0.4 of it, and some lie between.", "The hybrid's gaps of these glasses can miss those of real films by about 2 eV either way. Silica's is 9.9 eV against a measured 8.9 (Afanas'ev and Stesmans, 2000), and MgO's barriers on GaN are 2.3 eV for holes and 0.1 for electrons, against a measured 1.2 and 2.8 (Supardan and colleagues, 2019)."], "quench_ps": 13.8, "partly_crystallised": false, "strongest_bragg_peak_of_the_cations": 0.378, "barriers_ev": {"electrons": 0.269, "holes": 2.023}, "r2scan_gap_at_one_k_point_ev": 2.659, "largest_force_left_ev_angstrom": 0.112, "structure_from_learned_potential": {"lattice_angstrom": [[9.228, 5.328, 0.0], [-9.228, 5.328, 0.0], [0.0, 0.0, 45.848]], "sites_fractional": [["Si", 0.0005, 0.5076, 0.5974], ["Si", 0.1651, 0.8343, 0.5982], ["Si", 0.0013, 0.0048, 0.5974], ["Si", 0.165, 0.3366, 0.5969], ["Si", 0.3323, 0.669, 0.599], ["Si", 0.3333, 0.1678, 0.5977], ["Si", 0.4981, 0.5028, 0.5978], ["Si", 0.6646, 0.8358, 0.5979], ["Si", 0.4954, 0.001, 0.599], ["Si", 0.6672, 0.3372, 0.5981], ["Si", 0.8316, 0.6702, 0.5977], ["Si", 0.8285, 0.1633, 0.5984], ["C", 0.1681, 0.6704, 0.584], ["C", 0.3305, 0.0006, 0.5841], ["C", 0.1675, 0.1706, 0.5839], ["C", 0.3326, 0.503, 0.5844], ["C", 0.4979, 0.8353, 0.5846], ["C", 0.4996, 0.336, 0.5844], ["C", 0.665, 0.6686, 0.5842], ["C", 0.8329, 0.0014, 0.5841], ["C", 0.6648, 0.1678, 0.5851], ["C", 0.833, 0.5043, 0.5839], ["C", 0.9991, 0.8358, 0.5846], ["C", 0.9956, 0.3345, 0.5849], ["Si", 0.1673, 0.6676, 0.5429], ["Si", 0.3328, 0.9998, 0.543], ["Si", 0.1669, 0.1673, 0.5427], ["Si", 0.3335, 0.5008, 0.5429], ["Si", 0.4992, 0.8336, 0.5433], ["Si", 0.4999, 0.3338, 0.543], ["Si", 0.6663, 0.6668, 0.5429], ["Si", 0.8331, 0.0003, 0.5429], ["Si", 0.6663, 0.1667, 0.5434], ["Si", 0.8332, 0.5008, 0.5428], ["Si", 0.9998, 0.8335, 0.543], ["Si", 0.9987, 0.3332, 0.5431], ["C", 0.1667, 0.5, 0.5292], ["C", 0.3333, 0.8333, 0.5292], ["C", 0.1667, 1.0, 0.5292], ["C", 0.3333, 0.3333, 0.5292], ["C", 0.5, 0.6667, 0.5292], ["C", 0.5, 0.1667, 0.5292], ["C", 0.6667, 0.5, 0.5292], ["C", 0.8333, 0.8333, 0.5292], ["C", 0.6667, 1.0, 0.5292], ["C", 0.8333, 0.3333, 0.5292], ["C", 0.0, 0.6667, 0.5292], ["C", 0.0, 0.1667, 0.5292], ["Si", 0.1667, 0.5, 0.4879], ["Si", 0.3333, 0.8333, 0.4879], ["Si", 0.1667, 1.0, 0.4879], ["Si", 0.3333, 0.3333, 0.4879], ["Si", 0.5, 0.6667, 0.4879], ["Si", 0.5, 0.1667, 0.4879], ["Si", 0.6667, 0.5, 0.4879], ["Si", 0.8333, 0.8333, 0.4879], ["Si", 0.6667, 1.0, 0.4879], ["Si", 0.8333, 0.3333, 0.4879], ["Si", 0.0, 0.6667, 0.4879], ["Si", 0.0, 0.1667, 0.4879], ["C", 0.1667, 0.6667, 0.4741], ["C", 0.3333, 0.0, 0.4741], ["C", 0.1667, 0.1667, 0.4741], ["C", 0.3333, 0.5, 0.4741], ["C", 0.5, 0.8333, 0.4741], ["C", 0.5, 0.3333, 0.4741], ["C", 0.6667, 0.6667, 0.4741], ["C", 0.8333, 0.0, 0.4741], ["C", 0.6667, 0.1667, 0.4741], ["C", 0.8333, 0.5, 0.4741], ["C", 0.0, 0.8333, 0.4741], ["C", 0.0, 0.3333, 0.4741], ["Si", 0.1667, 0.6667, 0.433], ["Si", 0.3333, 0.0, 0.433], ["Si", 0.1667, 0.1667, 0.433], ["Si", 0.3333, 0.5, 0.433], ["Si", 0.5, 0.8333, 0.433], ["Si", 0.5, 0.3333, 0.433], ["Si", 0.6667, 0.6667, 0.433], ["Si", 0.8333, 0.0, 0.433], ["Si", 0.6667, 0.1667, 0.433], ["Si", 0.8333, 0.5, 0.433], ["Si", 0.0, 0.8333, 0.433], ["Si", 0.0, 0.3333, 0.433], ["C", 1.0, 0.5, 0.4194], ["C", 0.1667, 0.8333, 0.4194], ["C", 0.0, 0.0, 0.4194], ["C", 0.1667, 0.3333, 0.4194], ["C", 0.3333, 0.6667, 0.4194], ["C", 0.3333, 0.1667, 0.4194], ["C", 0.5, 0.5, 0.4194], ["C", 0.6667, 0.8333, 0.4194], ["C", 0.5, 1.0, 0.4194], ["C", 0.6667, 0.3333, 0.4194], ["C", 0.8333, 0.6667, 0.4194], ["C", 0.8333, 0.1667, 0.4194], ["Si", 1.0, 0.5, 0.3781], ["Si", 0.1667, 0.8333, 0.3781], ["Si", 0.0, 0.0, 0.3781], ["Si", 0.1667, 0.3333, 0.3781], ["Si", 0.3333, 0.6667, 0.3781], ["Si", 0.3333, 0.1667, 0.3781], ["Si", 0.5, 0.5, 0.3781], ["Si", 0.6667, 0.8333, 0.3781], ["Si", 0.5, 1.0, 0.3781], ["Si", 0.6667, 0.3333, 0.3781], ["Si", 0.8333, 0.6667, 0.3781], ["Si", 0.8333, 0.1667, 0.3781], ["C", 0.1667, 0.6667, 0.3643], ["C", 0.3333, 0.0, 0.3643], ["C", 0.1667, 0.1667, 0.3643], ["C", 0.3333, 0.5, 0.3643], ["C", 0.5, 0.8333, 0.3643], ["C", 0.5, 0.3333, 0.3643], ["C", 0.6667, 0.6667, 0.3643], ["C", 0.8333, 0.0, 0.3643], ["C", 0.6667, 0.1667, 0.3643], ["C", 0.8333, 0.5, 0.3643], ["C", 0.0, 0.8333, 0.3643], ["C", 0.0, 0.3333, 0.3643], ["H", 0.1667, 0.6667, 0.341], ["H", 0.3333, 0.0, 0.341], ["H", 0.1667, 0.1667, 0.341], ["H", 0.3333, 0.5, 0.341], ["H", 0.5, 0.8333, 0.341], ["H", 0.5, 0.3333, 0.341], ["H", 0.6667, 0.6667, 0.341], ["H", 0.8333, 0.0, 0.341], ["H", 0.6667, 0.1667, 0.341], ["H", 0.8333, 0.5, 0.341], ["H", 0.0, 0.8333, 0.341], ["H", 0.0, 0.3333, 0.341], ["Si", 0.0007, 0.5021, 0.9996], ["Si", 0.1694, 0.8354, 0.9989], ["Si", 0.0017, 0.0009, 0.0006], ["Si", 0.1688, 0.3336, 0.0012], ["Si", 0.3351, 0.6652, 0.9988], ["Si", 0.3363, 0.1644, 0.9988], ["Si", 0.5016, 0.4997, 0.0001], ["Si", 0.6681, 0.8371, 0.9989], ["Si", 0.5024, 0.0009, 0.9988], ["Si", 0.6694, 0.3343, 0.9993], ["Si", 0.8347, 0.667, 0.9987], ["Si", 0.8378, 0.1684, 0.0017], ["C", 0.1687, 0.6677, 0.0127], ["C", 0.3362, 0.9997, 0.0133], ["C", 0.1698, 0.1667, 0.0136], ["C", 0.3353, 0.4997, 0.014], ["C", 0.5009, 0.8339, 0.0128], ["C", 0.5019, 0.3327, 0.013], ["C", 0.6683, 0.669, 0.0126], ["C", 0.8349, 0.0005, 0.0142], ["C", 0.6691, 0.1675, 0.0134], ["C", 0.834, 0.5011, 0.0135], ["C", 0.0012, 0.8333, 0.0132], ["C", 0.0026, 0.3359, 0.014], ["Si", 0.1671, 0.6671, 0.0543], ["Si", 0.3338, 0.9997, 0.0545], ["Si", 0.1676, 0.1666, 0.0548], ["Si", 0.3338, 0.5001, 0.055], ["Si", 0.5, 0.8335, 0.0543], ["Si", 0.5002, 0.333, 0.0545], ["Si", 0.6671, 0.6673, 0.0544], ["Si", 0.8333, 0.9997, 0.0552], ["Si", 0.6667, 0.1667, 0.0548], ["Si", 0.8333, 0.5004, 0.0547], ["Si", 0.0001, 0.833, 0.0545], ["Si", 0.0004, 0.3341, 0.0552], ["C", 0.1667, 0.5, 0.0685], ["C", 0.3333, 0.8333, 0.0685], ["C", 0.1667, 1.0, 0.0685], ["C", 0.3333, 0.3333, 0.0685], ["C", 0.5, 0.6667, 0.0685], ["C", 0.5, 0.1667, 0.0685], ["C", 0.6667, 0.5, 0.0685], ["C", 0.8333, 0.8333, 0.0685], ["C", 0.6667, 1.0, 0.0685], ["C", 0.8333, 0.3333, 0.0685], ["C", 0.0, 0.6667, 0.0685], ["C", 0.0, 0.1667, 0.0685], ["Si", 0.1667, 0.5, 0.1098], ["Si", 0.3333, 0.8333, 0.1098], ["Si", 0.1667, 1.0, 0.1098], ["Si", 0.3333, 0.3333, 0.1098], ["Si", 0.5, 0.6667, 0.1098], ["Si", 0.5, 0.1667, 0.1098], ["Si", 0.6667, 0.5, 0.1098], ["Si", 0.8333, 0.8333, 0.1098], ["Si", 0.6667, 1.0, 0.1098], ["Si", 0.8333, 0.3333, 0.1098], ["Si", 0.0, 0.6667, 0.1098], ["Si", 0.0, 0.1667, 0.1098], ["C", 0.1667, 0.6667, 0.1236], ["C", 0.3333, 0.0, 0.1236], ["C", 0.1667, 0.1667, 0.1236], ["C", 0.3333, 0.5, 0.1236], ["C", 0.5, 0.8333, 0.1236], ["C", 0.5, 0.3333, 0.1236], ["C", 0.6667, 0.6667, 0.1236], ["C", 0.8333, 0.0, 0.1236], ["C", 0.6667, 0.1667, 0.1236], ["C", 0.8333, 0.5, 0.1236], ["C", 0.0, 0.8333, 0.1236], ["C", 0.0, 0.3333, 0.1236], ["Si", 0.1667, 0.6667, 0.1648], ["Si", 0.3333, 0.0, 0.1648], ["Si", 0.1667, 0.1667, 0.1648], ["Si", 0.3333, 0.5, 0.1648], ["Si", 0.5, 0.8333, 0.1648], ["Si", 0.5, 0.3333, 0.1648], ["Si", 0.6667, 0.6667, 0.1648], ["Si", 0.8333, 0.0, 0.1648], ["Si", 0.6667, 0.1667, 0.1648], ["Si", 0.8333, 0.5, 0.1648], ["Si", 0.0, 0.8333, 0.1648], ["Si", 0.0, 0.3333, 0.1648], ["C", 1.0, 0.5, 0.1784], ["C", 0.1667, 0.8333, 0.1784], ["C", 0.0, 0.0, 0.1784], ["C", 0.1667, 0.3333, 0.1784], ["C", 0.3333, 0.6667, 0.1784], ["C", 0.3333, 0.1667, 0.1784], ["C", 0.5, 0.5, 0.1784], ["C", 0.6667, 0.8333, 0.1784], ["C", 0.5, 1.0, 0.1784], ["C", 0.6667, 0.3333, 0.1784], ["C", 0.8333, 0.6667, 0.1784], ["C", 0.8333, 0.1667, 0.1784], ["Si", 1.0, 0.5, 0.2197], ["Si", 0.1667, 0.8333, 0.2197], ["Si", 0.0, 0.0, 0.2197], ["Si", 0.1667, 0.3333, 0.2197], ["Si", 0.3333, 0.6667, 0.2197], ["Si", 0.3333, 0.1667, 0.2197], ["Si", 0.5, 0.5, 0.2197], ["Si", 0.6667, 0.8333, 0.2197], ["Si", 0.5, 1.0, 0.2197], ["Si", 0.6667, 0.3333, 0.2197], ["Si", 0.8333, 0.6667, 0.2197], ["Si", 0.8333, 0.1667, 0.2197], ["C", 0.1667, 0.6667, 0.2334], ["C", 0.3333, 0.0, 0.2334], ["C", 0.1667, 0.1667, 0.2334], ["C", 0.3333, 0.5, 0.2334], ["C", 0.5, 0.8333, 0.2334], ["C", 0.5, 0.3333, 0.2334], ["C", 0.6667, 0.6667, 0.2334], ["C", 0.8333, 0.0, 0.2334], ["C", 0.6667, 0.1667, 0.2334], ["C", 0.8333, 0.5, 0.2334], ["C", 0.0, 0.8333, 0.2334], ["C", 0.0, 0.3333, 0.2334], ["H", 0.1667, 0.6667, 0.2568], ["H", 0.3333, 0.0, 0.2568], ["H", 0.1667, 0.1667, 0.2568], ["H", 0.3333, 0.5, 0.2568], ["H", 0.5, 0.8333, 0.2568], ["H", 0.5, 0.3333, 0.2568], ["H", 0.6667, 0.6667, 0.2568], ["H", 0.8333, 0.0, 0.2568], ["H", 0.6667, 0.1667, 0.2568], ["H", 0.8333, 0.5, 0.2568], ["H", 0.0, 0.8333, 0.2568], ["H", 0.0, 0.3333, 0.2568], ["Sc", 0.8338, 0.8305, 0.9324], ["O", 0.5339, 0.1492, 0.8021], ["O", 0.6652, 0.1526, 0.9191], ["O", 0.5021, 0.5101, 0.6344], ["Ga", 0.0014, 0.2258, 0.7749], ["Sc", 0.9494, 0.8524, 0.7617], ["O", 0.9733, 0.5123, 0.7391], ["O", 0.5173, 0.0104, 0.9628], ["Sc", 0.1735, 0.6723, 0.7633], ["O", 0.33, 0.1616, 0.6334], ["O", 0.6863, 0.6686, 0.9127], ["O", 0.6537, 0.2636, 0.7383], ["O", 0.4258, 0.9055, 0.7518], ["O", 0.0155, 0.7034, 0.6853], ["Ga", 0.8103, 0.3927, 0.8737], ["O", 0.8542, 0.7822, 0.8046], ["O", 0.4868, 0.4945, 0.7372], ["O", 0.3464, 0.1417, 0.7361], ["O", 0.0114, 0.0121, 0.6332], ["Ga", 0.1764, 0.9956, 0.9365], ["O", 0.9892, 0.4991, 0.964], ["O", 0.3368, 0.6498, 0.9636], ["O", 0.2685, 0.6233, 0.7294], ["O", 0.8398, 0.2444, 0.793], ["O", 0.0314, 0.9882, 0.7281], ["O", 0.6496, 0.262, 0.853], ["O", 0.6765, 0.5093, 0.6909], ["Ga", 0.3733, 0.0381, 0.66], ["O", 0.3129, 0.8632, 0.6859], ["Ga", 0.495, 0.1557, 0.9332], ["Sc", 0.455, 0.821, 0.7097], ["O", 0.198, 0.5072, 0.8549], ["O", 0.4338, 0.3564, 0.8366], ["O", 0.6793, 0.8572, 0.963], ["Sc", 0.4804, 0.1089, 0.7611], ["O", 0.8355, 0.9145, 0.6846], ["O", 0.827, 0.1535, 0.6353], ["Ga", 0.3384, 0.4968, 0.9464], ["O", 0.1566, 0.6316, 0.9096], ["O", 0.1086, 0.3471, 0.8067], ["O", 0.338, 0.1489, 0.9633], ["O", 0.673, 0.3341, 0.9634], ["O", 0.9559, 0.0373, 0.7828], ["Sc", 0.98, 0.3466, 0.6558], ["Ga", 0.6774, 0.2095, 0.6993], ["Ga", 0.3588, 0.542, 0.6632], ["O", 0.3296, 0.0542, 0.91], ["O", 0.3234, 0.6605, 0.635], ["Ga", 0.9322, 0.0717, 0.7121], ["O", 0.6476, 0.0242, 0.6913], ["O", 0.8225, 0.0242, 0.8455], ["O", 0.4995, 0.6863, 0.687], ["O", 0.8304, 0.6637, 0.9629], ["O", 0.1247, 0.8283, 0.7569], ["O", 0.9003, 0.2903, 0.856], ["Ga", 0.7306, 0.978, 0.6602], ["O", 0.169, 0.3349, 0.9649], ["Sc", 0.3169, 0.2386, 0.8944], ["Sc", 0.0685, 0.4035, 0.7174], ["Sc", 0.9796, 0.8503, 0.6614], ["O", 0.6639, 0.8384, 0.6331], ["Sc", 0.2578, 0.3716, 0.8356], ["O", 0.858, 0.3697, 0.6899], ["O", 0.1564, 0.8271, 0.6346], ["Sc", 0.1979, 0.9537, 0.7185], ["O", 0.0315, 0.2246, 0.685], ["O", 0.673, 0.3531, 0.6335], ["O", 0.5051, 0.1917, 0.6847], ["O", 0.7176, 0.4489, 0.7996], ["O", 0.0229, 0.5624, 0.7966], ["Sc", 0.0367, 0.6728, 0.9324], ["Ga", 0.1678, 0.6897, 0.6617], ["O", 0.8249, 0.6715, 0.6343], ["Sc", 0.4575, 0.3249, 0.7103], ["Ga", 0.6832, 0.0144, 0.9417], ["Ga", 0.8742, 0.5619, 0.7091], ["O", 0.0157, 0.8396, 0.918], ["O", 0.1804, 0.0187, 0.6781], ["Ga", 0.5622, 0.3103, 0.8236], ["O", 0.3151, 0.448, 0.9083], ["O", 0.6449, 0.9308, 0.8027], ["Ga", 0.6623, 0.5008, 0.6509], ["O", 0.9347, 0.5483, 0.8508], ["O", 0.8412, 0.0231, 0.9175], ["Sc", 0.8137, 0.3822, 0.7695], ["O", 0.1665, 0.8392, 0.9633], ["O", 0.9048, 0.1946, 0.7366], ["O", 0.0095, 0.5208, 0.633], ["O", 0.1418, 0.1416, 0.9189], ["Sc", 0.6464, 0.6736, 0.7163], ["O", 0.1675, 0.3537, 0.7499], ["O", 0.5133, 0.3241, 0.9134], ["Sc", 0.7176, 0.1357, 0.8275], ["Ga", 0.5225, 0.8246, 0.774], ["Sc", 0.8447, 0.3335, 0.9371], ["Ga", 0.3427, 0.5221, 0.7523], ["Sc", 0.6567, 0.5021, 0.9329], ["O", 0.4866, 0.0024, 0.6343], ["Ga", 0.8207, 0.9342, 0.8117], ["O", 0.8309, 0.4745, 0.9104], ["O", 0.3414, 0.3689, 0.6818], ["O", 0.0014, 0.0083, 0.9649], ["Sc", 0.8852, 0.6196, 0.8166], ["Sc", 0.1833, 0.1961, 0.6599], ["O", 0.003, 0.3105, 0.9124], ["Ga", 0.0364, 0.4508, 0.8303], ["O", 0.1645, 0.5188, 0.6776], ["O", 0.8254, 0.6776, 0.7348], ["O", 0.6071, 0.804, 0.7404], ["O", 0.361, 0.6462, 0.7832], ["Ga", 0.1716, 0.4864, 0.8951], ["O", 0.496, 0.4956, 0.9641], ["O", 0.8493, 0.1716, 0.9652], ["Ga", 0.0197, 0.1756, 0.9412], ["O", 0.1602, 0.3386, 0.6328], ["O", 0.1538, 0.2169, 0.8637], ["Sc", 0.9527, 0.1466, 0.8785]]}, "structure_after_r2scan": {"lattice_angstrom": [[9.228, 5.328, 0.0], [-9.228, 5.328, 0.0], [0.0, 0.0, 45.848]], "sites_fractional": [["Si", 0.0007, 0.5056, 0.5975], ["Si", 0.1656, 0.8326, 0.5981], ["Si", 0.0009, 0.0024, 0.5974], ["Si", 0.1652, 0.3348, 0.597], ["Si", 0.3326, 0.6673, 0.5988], ["Si", 0.3334, 0.1662, 0.5974], ["Si", 0.4979, 0.5009, 0.5976], ["Si", 0.6646, 0.8339, 0.5978], ["Si", 0.4956, 0.9992, 0.5988], ["Si", 0.6669, 0.3351, 0.5979], ["Si", 0.8311, 0.6679, 0.5975], ["Si", 0.8287, 0.1617, 0.5983], ["C", 0.168, 0.6687, 0.5841], ["C", 0.3307, 0.9991, 0.584], ["C", 0.1671, 0.1688, 0.5839], ["C", 0.3325, 0.5013, 0.5844], ["C", 0.498, 0.8337, 0.5846], ["C", 0.4994, 0.3344, 0.5842], ["C", 0.6648, 0.6669, 0.5841], ["C", 0.8329, 0.9998, 0.584], ["C", 0.6649, 0.1662, 0.5851], ["C", 0.8333, 0.5025, 0.584], ["C", 0.9991, 0.8338, 0.5846], ["C", 0.996, 0.3332, 0.585], ["Si", 0.1674, 0.6674, 0.5429], ["Si", 0.3328, 0.9994, 0.543], ["Si", 0.1669, 0.167, 0.5428], ["Si", 0.3335, 0.5005, 0.5429], ["Si", 0.4992, 0.8332, 0.5433], ["Si", 0.4998, 0.3335, 0.543], ["Si", 0.6663, 0.6665, 0.5429], ["Si", 0.8331, 1.0, 0.5429], ["Si", 0.6663, 0.1664, 0.5433], ["Si", 0.8333, 0.5005, 0.5429], ["Si", 0.9998, 0.8331, 0.543], ["Si", 0.9987, 0.3329, 0.5432], ["C", 0.1667, 0.5, 0.5292], ["C", 0.3333, 0.8333, 0.5292], ["C", 0.1667, 1.0, 0.5292], ["C", 0.3333, 0.3333, 0.5292], ["C", 0.5, 0.6667, 0.5292], ["C", 0.5, 0.1667, 0.5292], ["C", 0.6667, 0.5, 0.5292], ["C", 0.8333, 0.8333, 0.5292], ["C", 0.6667, 1.0, 0.5292], ["C", 0.8333, 0.3333, 0.5292], ["C", 0.0, 0.6667, 0.5292], ["C", 0.0, 0.1667, 0.5292], ["Si", 0.1667, 0.5, 0.4879], ["Si", 0.3333, 0.8333, 0.4879], ["Si", 0.1667, 1.0, 0.4879], ["Si", 0.3333, 0.3333, 0.4879], ["Si", 0.5, 0.6667, 0.4879], ["Si", 0.5, 0.1667, 0.4879], ["Si", 0.6667, 0.5, 0.4879], ["Si", 0.8333, 0.8333, 0.4879], ["Si", 0.6667, 1.0, 0.4879], ["Si", 0.8333, 0.3333, 0.4879], ["Si", 0.0, 0.6667, 0.4879], ["Si", 0.0, 0.1667, 0.4879], ["C", 0.1667, 0.6667, 0.4741], ["C", 0.3333, 0.0, 0.4741], ["C", 0.1667, 0.1667, 0.4741], ["C", 0.3333, 0.5, 0.4741], ["C", 0.5, 0.8333, 0.4741], ["C", 0.5, 0.3333, 0.4741], ["C", 0.6667, 0.6667, 0.4741], ["C", 0.8333, 0.0, 0.4741], ["C", 0.6667, 0.1667, 0.4741], ["C", 0.8333, 0.5, 0.4741], ["C", 0.0, 0.8333, 0.4741], ["C", 0.0, 0.3333, 0.4741], ["Si", 0.1667, 0.6667, 0.433], ["Si", 0.3333, 0.0, 0.433], ["Si", 0.1667, 0.1667, 0.433], ["Si", 0.3333, 0.5, 0.433], ["Si", 0.5, 0.8333, 0.433], ["Si", 0.5, 0.3333, 0.433], ["Si", 0.6667, 0.6667, 0.433], ["Si", 0.8333, 0.0, 0.433], ["Si", 0.6667, 0.1667, 0.433], ["Si", 0.8333, 0.5, 0.433], ["Si", 0.0, 0.8333, 0.433], ["Si", 0.0, 0.3333, 0.433], ["C", 1.0, 0.5, 0.4194], ["C", 0.1667, 0.8333, 0.4194], ["C", 0.0, 0.0, 0.4194], ["C", 0.1667, 0.3333, 0.4194], ["C", 0.3333, 0.6667, 0.4194], ["C", 0.3333, 0.1667, 0.4194], ["C", 0.5, 0.5, 0.4194], ["C", 0.6667, 0.8333, 0.4194], ["C", 0.5, 1.0, 0.4194], ["C", 0.6667, 0.3333, 0.4194], ["C", 0.8333, 0.6667, 0.4194], ["C", 0.8333, 0.1667, 0.4194], ["Si", 1.0, 0.5, 0.3781], ["Si", 0.1667, 0.8333, 0.3781], ["Si", 0.0, 0.0, 0.3781], ["Si", 0.1667, 0.3333, 0.3781], ["Si", 0.3333, 0.6667, 0.3781], ["Si", 0.3333, 0.1667, 0.3781], ["Si", 0.5, 0.5, 0.3781], ["Si", 0.6667, 0.8333, 0.3781], ["Si", 0.5, 1.0, 0.3781], ["Si", 0.6667, 0.3333, 0.3781], ["Si", 0.8333, 0.6667, 0.3781], ["Si", 0.8333, 0.1667, 0.3781], ["C", 0.1667, 0.6667, 0.3643], ["C", 0.3333, 0.0, 0.3643], ["C", 0.1667, 0.1667, 0.3643], ["C", 0.3333, 0.5, 0.3643], ["C", 0.5, 0.8333, 0.3643], ["C", 0.5, 0.3333, 0.3643], ["C", 0.6667, 0.6667, 0.3643], ["C", 0.8333, 0.0, 0.3643], ["C", 0.6667, 0.1667, 0.3643], ["C", 0.8333, 0.5, 0.3643], ["C", 0.0, 0.8333, 0.3643], ["C", 0.0, 0.3333, 0.3643], ["H", 0.1667, 0.6667, 0.341], ["H", 0.3333, 0.0, 0.341], ["H", 0.1667, 0.1667, 0.341], ["H", 0.3333, 0.5, 0.341], ["H", 0.5, 0.8333, 0.341], ["H", 0.5, 0.3333, 0.341], ["H", 0.6667, 0.6667, 0.341], ["H", 0.8333, 0.0, 0.341], ["H", 0.6667, 0.1667, 0.341], ["H", 0.8333, 0.5, 0.341], ["H", 0.0, 0.8333, 0.341], ["H", 0.0, 0.3333, 0.341], ["Si", 0.9992, 0.5, 0.9995], ["Si", 0.1677, 0.8328, 0.9992], ["Si", 0.0007, 0.9987, 0.0009], ["Si", 0.1671, 0.331, 0.0014], ["Si", 0.3338, 0.6635, 0.9991], ["Si", 0.3338, 0.1627, 0.999], ["Si", 0.5007, 0.4975, 0.0003], ["Si", 0.6668, 0.8348, 0.9992], ["Si", 0.5007, 0.9988, 0.9992], ["Si", 0.6683, 0.3322, 0.9995], ["Si", 0.8329, 0.6647, 0.9989], ["Si", 0.8363, 0.1663, 0.002], ["C", 0.1674, 0.6657, 0.0127], ["C", 0.3346, 0.9981, 0.0133], ["C", 0.1681, 0.1649, 0.0138], ["C", 0.3342, 0.4978, 0.014], ["C", 0.4997, 0.8322, 0.0129], ["C", 0.5007, 0.3308, 0.013], ["C", 0.667, 0.6671, 0.0127], ["C", 0.8339, 0.9988, 0.0142], ["C", 0.668, 0.1657, 0.0135], ["C", 0.8331, 0.4994, 0.0135], ["C", 0.9998, 0.8313, 0.0132], ["C", 0.0015, 0.3342, 0.0139], ["Si", 0.1668, 0.6666, 0.0543], ["Si", 0.3336, 0.9994, 0.0545], ["Si", 0.1673, 0.1662, 0.0549], ["Si", 0.3335, 0.4996, 0.055], ["Si", 0.4997, 0.8331, 0.0544], ["Si", 0.5, 0.3326, 0.0545], ["Si", 0.6668, 0.667, 0.0544], ["Si", 0.8331, 0.9993, 0.0552], ["Si", 0.6666, 0.1665, 0.0548], ["Si", 0.8332, 0.5001, 0.0546], ["Si", 0.9997, 0.8326, 0.0546], ["Si", 0.0002, 0.3338, 0.0551], ["C", 0.1667, 0.5, 0.0685], ["C", 0.3333, 0.8333, 0.0685], ["C", 0.1667, 1.0, 0.0685], ["C", 0.3333, 0.3333, 0.0685], ["C", 0.5, 0.6667, 0.0685], ["C", 0.5, 0.1667, 0.0685], ["C", 0.6667, 0.5, 0.0685], ["C", 0.8333, 0.8333, 0.0685], ["C", 0.6667, 1.0, 0.0685], ["C", 0.8333, 0.3333, 0.0685], ["C", 0.0, 0.6667, 0.0685], ["C", 0.0, 0.1667, 0.0685], ["Si", 0.1667, 0.5, 0.1098], ["Si", 0.3333, 0.8333, 0.1098], ["Si", 0.1667, 1.0, 0.1098], ["Si", 0.3333, 0.3333, 0.1098], ["Si", 0.5, 0.6667, 0.1098], ["Si", 0.5, 0.1667, 0.1098], ["Si", 0.6667, 0.5, 0.1098], ["Si", 0.8333, 0.8333, 0.1098], ["Si", 0.6667, 1.0, 0.1098], ["Si", 0.8333, 0.3333, 0.1098], ["Si", 0.0, 0.6667, 0.1098], ["Si", 0.0, 0.1667, 0.1098], ["C", 0.1667, 0.6667, 0.1236], ["C", 0.3333, 0.0, 0.1236], ["C", 0.1667, 0.1667, 0.1236], ["C", 0.3333, 0.5, 0.1236], ["C", 0.5, 0.8333, 0.1236], ["C", 0.5, 0.3333, 0.1236], ["C", 0.6667, 0.6667, 0.1236], ["C", 0.8333, 0.0, 0.1236], ["C", 0.6667, 0.1667, 0.1236], ["C", 0.8333, 0.5, 0.1236], ["C", 0.0, 0.8333, 0.1236], ["C", 0.0, 0.3333, 0.1236], ["Si", 0.1667, 0.6667, 0.1648], ["Si", 0.3333, 0.0, 0.1648], ["Si", 0.1667, 0.1667, 0.1648], ["Si", 0.3333, 0.5, 0.1648], ["Si", 0.5, 0.8333, 0.1648], ["Si", 0.5, 0.3333, 0.1648], ["Si", 0.6667, 0.6667, 0.1648], ["Si", 0.8333, 0.0, 0.1648], ["Si", 0.6667, 0.1667, 0.1648], ["Si", 0.8333, 0.5, 0.1648], ["Si", 0.0, 0.8333, 0.1648], ["Si", 0.0, 0.3333, 0.1648], ["C", 1.0, 0.5, 0.1784], ["C", 0.1667, 0.8333, 0.1784], ["C", 0.0, 0.0, 0.1784], ["C", 0.1667, 0.3333, 0.1784], ["C", 0.3333, 0.6667, 0.1784], ["C", 0.3333, 0.1667, 0.1784], ["C", 0.5, 0.5, 0.1784], ["C", 0.6667, 0.8333, 0.1784], ["C", 0.5, 1.0, 0.1784], ["C", 0.6667, 0.3333, 0.1784], ["C", 0.8333, 0.6667, 0.1784], ["C", 0.8333, 0.1667, 0.1784], ["Si", 1.0, 0.5, 0.2197], ["Si", 0.1667, 0.8333, 0.2197], ["Si", 0.0, 0.0, 0.2197], ["Si", 0.1667, 0.3333, 0.2197], ["Si", 0.3333, 0.6667, 0.2197], ["Si", 0.3333, 0.1667, 0.2197], ["Si", 0.5, 0.5, 0.2197], ["Si", 0.6667, 0.8333, 0.2197], ["Si", 0.5, 1.0, 0.2197], ["Si", 0.6667, 0.3333, 0.2197], ["Si", 0.8333, 0.6667, 0.2197], ["Si", 0.8333, 0.1667, 0.2197], ["C", 0.1667, 0.6667, 0.2334], ["C", 0.3333, 0.0, 0.2334], ["C", 0.1667, 0.1667, 0.2334], ["C", 0.3333, 0.5, 0.2334], ["C", 0.5, 0.8333, 0.2334], ["C", 0.5, 0.3333, 0.2334], ["C", 0.6667, 0.6667, 0.2334], ["C", 0.8333, 0.0, 0.2334], ["C", 0.6667, 0.1667, 0.2334], ["C", 0.8333, 0.5, 0.2334], ["C", 0.0, 0.8333, 0.2334], ["C", 0.0, 0.3333, 0.2334], ["H", 0.1667, 0.6667, 0.2568], ["H", 0.3333, 0.0, 0.2568], ["H", 0.1667, 0.1667, 0.2568], ["H", 0.3333, 0.5, 0.2568], ["H", 0.5, 0.8333, 0.2568], ["H", 0.5, 0.3333, 0.2568], ["H", 0.6667, 0.6667, 0.2568], ["H", 0.8333, 0.0, 0.2568], ["H", 0.6667, 0.1667, 0.2568], ["H", 0.8333, 0.5, 0.2568], ["H", 0.0, 0.8333, 0.2568], ["H", 0.0, 0.3333, 0.2568], ["Sc", 0.8291, 0.8243, 0.9326], ["O", 0.5621, 0.1504, 0.7985], ["O", 0.6615, 0.1468, 0.9195], ["O", 0.5009, 0.5058, 0.6343], ["Ga", 0.0196, 0.2191, 0.7759], ["Sc", 0.9535, 0.8429, 0.7611], ["O", 0.9795, 0.5014, 0.7392], ["O", 0.5143, 0.0071, 0.9631], ["Sc", 0.1906, 0.6717, 0.7633], ["O", 0.329, 0.1583, 0.6332], ["O", 0.6839, 0.6613, 0.9125], ["O", 0.6497, 0.2396, 0.7365], ["O", 0.428, 0.8882, 0.753], ["O", 0.0191, 0.6988, 0.6852], ["Ga", 0.8206, 0.3882, 0.8728], ["O", 0.8695, 0.7732, 0.8042], ["O", 0.4941, 0.4851, 0.7369], ["O", 0.3463, 0.1294, 0.7349], ["O", 0.0105, 0.0074, 0.6332], ["Ga", 0.1675, 0.9875, 0.9377], ["O", 0.9865, 0.4948, 0.9638], ["O", 0.3352, 0.648, 0.9639], ["O", 0.2778, 0.6109, 0.7299], ["O", 0.8636, 0.2419, 0.7945], ["O", 0.0307, 0.9792, 0.7274], ["O", 0.6637, 0.2624, 0.8503], ["O", 0.6758, 0.5006, 0.6903], ["Ga", 0.3689, 0.0298, 0.659], ["O", 0.3151, 0.855, 0.6862], ["Ga", 0.4915, 0.1477, 0.9342], ["Sc", 0.4584, 0.8098, 0.7097], ["O", 0.2107, 0.5025, 0.8556], ["O", 0.457, 0.3662, 0.8259], ["O", 0.6773, 0.8534, 0.9632], ["Sc", 0.4766, 0.0921, 0.76], ["O", 0.8388, 0.9098, 0.6841], ["O", 0.8294, 0.1517, 0.6352], ["Ga", 0.3366, 0.4944, 0.9475], ["O", 0.1592, 0.6274, 0.9093], ["O", 0.1278, 0.3385, 0.8077], ["O", 0.3313, 0.1476, 0.9634], ["O", 0.6718, 0.3303, 0.9634], ["O", 0.9688, 0.0292, 0.7829], ["Sc", 0.9816, 0.3434, 0.6563], ["Ga", 0.6741, 0.2005, 0.6968], ["Ga", 0.3596, 0.535, 0.6625], ["O", 0.3226, 0.0476, 0.9118], ["O", 0.3225, 0.6566, 0.635], ["Ga", 0.9306, 0.0646, 0.7125], ["O", 0.6515, 0.0174, 0.6908], ["O", 0.8455, 0.0224, 0.8458], ["O", 0.501, 0.6764, 0.6867], ["O", 0.8267, 0.6597, 0.9629], ["O", 0.129, 0.8194, 0.7559], ["O", 0.9138, 0.2851, 0.8568], ["Ga", 0.7356, 0.9741, 0.6597], ["O", 0.1673, 0.3298, 0.965], ["Sc", 0.3137, 0.2347, 0.8977], ["Sc", 0.0809, 0.3979, 0.7177], ["Sc", 0.9795, 0.8436, 0.6609], ["O", 0.6646, 0.8339, 0.633], ["Sc", 0.284, 0.3768, 0.835], ["O", 0.8562, 0.3637, 0.6896], ["O", 0.1595, 0.8256, 0.6345], ["Sc", 0.1954, 0.9418, 0.7173], ["O", 0.0304, 0.218, 0.6854], ["O", 0.6722, 0.349, 0.6333], ["O", 0.5022, 0.1835, 0.6833], ["O", 0.7474, 0.4436, 0.7952], ["O", 0.0649, 0.5705, 0.7981], ["Sc", 0.0374, 0.6669, 0.9323], ["Ga", 0.1709, 0.6843, 0.661], ["O", 0.8246, 0.6677, 0.6343], ["Sc", 0.4551, 0.3147, 0.7096], ["Ga", 0.6799, 0.0087, 0.9417], ["Ga", 0.8801, 0.5539, 0.709], ["O", 0.0109, 0.8313, 0.9182], ["O", 0.1814, 0.0123, 0.6774], ["Ga", 0.5872, 0.3133, 0.8191], ["O", 0.3148, 0.4402, 0.9097], ["O", 0.6627, 0.9243, 0.8029], ["Ga", 0.6615, 0.4961, 0.6505], ["O", 0.9425, 0.54, 0.8493], ["O", 0.8363, 0.0171, 0.9177], ["Sc", 0.814, 0.3468, 0.766], ["O", 0.1636, 0.8345, 0.9635], ["O", 0.9128, 0.1919, 0.7381], ["O", 0.0111, 0.5172, 0.6333], ["O", 0.1227, 0.1278, 0.917], ["Sc", 0.6503, 0.663, 0.7156], ["O", 0.1782, 0.3439, 0.7501], ["O", 0.5151, 0.3168, 0.9137], ["Sc", 0.7365, 0.1308, 0.8277], ["Ga", 0.539, 0.8174, 0.7743], ["Sc", 0.8415, 0.3277, 0.9371], ["Ga", 0.3531, 0.5116, 0.7537], ["Sc", 0.6554, 0.4962, 0.9333], ["O", 0.4855, 0.9969, 0.6341], ["Ga", 0.8374, 0.9257, 0.8125], ["O", 0.8334, 0.4689, 0.9096], ["O", 0.3385, 0.3612, 0.6818], ["O", 0.0024, 0.0049, 0.9649], ["Sc", 0.9113, 0.6142, 0.8137], ["Sc", 0.1815, 0.1894, 0.6593], ["O", 0.0041, 0.3064, 0.9126], ["Ga", 0.053, 0.4432, 0.8302], ["O", 0.1664, 0.5133, 0.6779], ["O", 0.8307, 0.6685, 0.7338], ["O", 0.6193, 0.8003, 0.7397], ["O", 0.3806, 0.6388, 0.7837], ["Ga", 0.1742, 0.4813, 0.8953], ["O", 0.4948, 0.4917, 0.9641], ["O", 0.8473, 0.1676, 0.9652], ["Ga", 0.0143, 0.1706, 0.9421], ["O", 0.1617, 0.3361, 0.633], ["O", 0.1808, 0.2208, 0.8635], ["Sc", 0.9736, 0.1424, 0.8797]]}, "definitions": "The barrier for holes is the channel's valence edge less the insulator's, and that for electrons is the insulator's conduction edge less the channel's. By our own rule, the glass's valence edge passes over one filled level for every 20 anions, which in oxides usually puts it 0.2 to 0.7 eV under the highest, and with nitrogen can put it further. Its conduction edge passes over up to as many empty levels that are spread over fewer than ten atoms.", "run_times": ["r²SCAN and HSE06 on the channel's crystal (8 atoms): 8 s on 16 vCPUs (Intel Xeon).", "melt, quench and vibrations of the glass with PET-MAD, 6 runs (115 atoms): 1,742 to 2,979 s each on 4 vCPUs (AMD EPYC, Intel Xeon).", "r²SCAN relaxation of the glass in the DFT code, 6 runs (115 atoms): 110 to 466 s each on 16 vCPUs (AMD EPYC, Intel Xeon).", "levels of the glass in the DFT code, once with HSE06 and twice with dielectric-dependent PBE0, 6 runs (115 atoms): 327 to 579 s each on 16 vCPUs (AMD EPYC).", "melt and quench of the insulator on the channel with PET-MAD, 10 runs (285 atoms): 1,479 to 2,262 s each on 16 vCPUs (AMD EPYC).", "r²SCAN relaxation of the stack in the DFT code, 10 runs (381 atoms): 180 to 506 s each on 16 vCPUs (AMD EPYC, Intel Xeon)."]}